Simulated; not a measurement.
{"formula": "Ga4TiO8", "space_group": "C2/m", "property": "band gap under pressure", "method": {"name": "r²SCAN, from cells of slightly less and more volume with the shape and atoms relaxed, at 0 K", "program": "dft", "known_error": "In our tests of r²SCAN on nine mostly stiff crystals without moments, the gap's dE/d ln V was on average 1.0 eV from the measured one and its dE/dP 7 meV per GPa, though a soft crystal's error per GPa can be many times that."}, "notes": ["The remaining notes are on the crystal's structure and ground state.", "The gap in r²SCAN is typically 20 to 30% too narrow, by our tests."], "structure": {"cell": {"a": 12.234, "b": 3.023, "c": 9.494, "beta": 124.29}, "sites": [["Ga", "4i", 0.2402, 0, 0.6362], ["Ga", "4i", 0.4643, 0, 0.2877], ["Ti", "2a", 0, 0, 0], ["O", "4i", 0.1075, 0, 0.689], ["O", "4i", 0.1657, 0, 0.2201], ["O", "4i", 0.3546, 0, 0.5406], ["O", "4i", 0.4428, 0, 0.0794]], "relaxed_in": "r²SCAN", "starting_structure": "a calculated one from the Materials Project"}, "values": {"gap_slope_with_pressure_meV_per_GPa": 26.3, "gap_slope_with_log_volume_eV": -4.29, "least_direct_gap_slope_with_log_volume_eV": -4.38, "hydrostatic_bulk_modulus_GPa": 163}, "ground_state": {"method": "r²SCAN", "program": "dft", "energy_above_hull_meV_per_atom": 5, "band_gap_eV": 2.99, "magnetic_order": "none"}, "notes_on_the_results": {"notes": ["With 2% less and more volume (steps of 0.02 in ln V), and the shape and atoms relaxed, the pressure changes by +3.33 and −3.18 GPa, which is a bulk modulus of 163 GPa. Each 1% of volume changes a by 0.57%, b by 0.17% and c by 0.22%, and the angles too.", "The r²SCAN gap changes by +86 meV when squeezed and by −85 meV when stretched, so dE/d ln V is −4.29 eV and dE/dP is 26.3 meV per GPa.", "The least direct gap changes by +88 meV when squeezed and by −87 meV when stretched, so its dE/d ln V is −4.38 eV and its dE/dP is 26.9 meV per GPa."]}, "run_times": {"this_property": ["r²SCAN relaxation in a fixed cell, 7 runs (13 atoms, 240 k-points): from 8 s (2 steps) to 53 s (3 steps) on 16 vCPUs, summing to 4.6 min.", "r²SCAN single point with band energies, 3 runs (13 atoms, 81 k-points, bands at 65 k-points): 10 to 16 s each on 4 vCPUs, summing to 37 s.", "Together these used 76 vCPU-minutes."]}}